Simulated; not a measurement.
{"formula": "La12Ir6Sn", "space_group": "Im-3", "property": "electric field gradients and quadrupole couplings", "method": {"name": "r²SCAN", "program": "dft", "known_error": "These runs use's own PAW data, which differ from the ground state's."}, "notes": ["The gradients are for atoms at rest. Vzz is the tensor's principal value of largest size. A coupling is the size of eQVzz/h, for the isotope's tabulated quadrupole moment Q (Stone, IAEA, INDC(NDS)-0833, 2021).", "Spin–orbit coupling is left out, which can move the gradients at and beside Ir and Sn. In our tests it moved some heavy elements' by next to nothing, and Bi's in Bi₂Se₃ by over half."], "caution": "Some of these results are doubtful; see the notes after them.", "values": {"sites": {"La": {"Vzz_1e21_V_per_m2": -8.09, "asymmetry": 0.94, "isotope": "139La", "quadrupole_coupling_size_MHz": 40.3, "highest_NQR_line_MHz": 7.81}, "Ir": {"Vzz_1e21_V_per_m2": 29.7, "asymmetry": 0.53, "Vzz_axis": "along ⟨100⟩", "isotope": "191Ir", "quadrupole_coupling_size_MHz": 587, "highest_NQR_line_MHz": 307}, "Sn": {"Vzz_1e21_V_per_m2": 0.0}}}, "structure": {"cell": {"a": 10.441}, "sites": [["La", "24g", 0, 0.1851, 0.3119], ["Ir", "12e", 0.1331, 0, 0.5], ["Sn", "2a", 0, 0, 0]], "relaxed_in": "r²SCAN", "starting_structure": "a guess, made by putting other elements into a known structure and scaling its cell"}, "ground_state": {"method": "r²SCAN", "program": "dft", "energy_above_hull_meV_per_atom": 65, "magnetic_order": "none"}, "notes_on_the_results": {"notes": ["By Löwdin's projections in the DFT code, Ir's d orbitals hold 8.11 electrons, and dxy + dx²−y² − (dxz + dyz)/2 − dz² is 0.00, with z along the axis of Vzz. These counts move charge from anions to cations, so they compare only between sites with like neighbours, and to about 0.03 electron. A positive imbalance makes Vzz more positive, but uneven p orbitals, which aren't counted, often outweigh it.", "The gradient at Ir is less sure than the known error says.", "At La, a coarser mesh of k-points may change the gradient by up to a quarter, or by 0.04 × 10²¹ V/m² where it is small.", "Where the asymmetry is near 1, Vzz's sign and axis say little."]}, "run_times": {"this_property": ["r²SCAN single point with electric field gradients (19 atoms, 7×7×7 k-mesh): 2.1 min on 4 vCPUs (Intel Xeon).", "r²SCAN single point with electric field gradients on a coarser k-mesh as a check (19 atoms, 6×6×6 k-mesh): 25 s on 4 vCPUs (AMD EPYC).", "r²SCAN single point (19 atoms, 6×6×6 k-mesh): 37 s on 16 vCPUs (Intel Xeon).", "Together these used 20 vCPU-minutes."]}}